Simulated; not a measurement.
{"formula": "IrSbAs", "space_group": "P2_1/c", "property": "band gap", "method": {"name": "HSE06, without phonons or spin–orbit coupling, but for the values that name the coupling", "program": "dft", "known_error": "In our tests on nine compounds of Pd, Pt or Ir without moments, none an oxide, fluoride or chloride, HSE06 missed the measured gap by 0.3 eV on average, either way."}, "notes": ["In our tests on eight semiconductors of Ru or Ir, HSE06's gaps were 0.3 eV wider than measured on average, and r²SCAN's were the nearer in six.", "HSE06's band edges were sought on its k-mesh, at points where the ground state's bands lie at or near their edges, and where its own levels pointed to a narrower gap. So a place that symmetry doesn't fix is usually taken from those bands, and is only rough.", "The change that spin–orbit coupling makes to the gap is from HSE06 made self-consistent with it.", "Coordinates of k are in the reciprocal axes of the conventional cell."], "structure": {"cell": {"a": 6.383, "b": 6.344, "c": 6.442, "beta": 113.64}, "sites": [["Ir", "4e", 0.2153, 0.008, 0.204], ["Sb", "4e", 0.3459, 0.6276, 0.1301], ["As", "4e", 0.1524, 0.136, 0.8226]], "relaxed_in": "r²SCAN", "starting_structure": "a calculated one from the Alexandria database"}, "values": {"band_gap_eV": 1.28, "gap_type": "indirect", "valence_top_at": "near k = (0.45, 0.02, −0.28)", "conduction_bottom_at": "zone-boundary point k = (0.5, 0.5, −0.5)", "least_direct_gap_eV": 1.35, "least_direct_gap_at": "zone-boundary point k = (0.5, 0.5, −0.5)", "band_gap_with_spin_orbit_eV": 1.22, "least_direct_gap_with_spin_orbit_eV": 1.3}, "measured": ["Measured on IrAsSb (phase not stated): band gap 0.4 eV (ceramic, approximate thermal gap, sintered sample, data up to 800 K, resistivity versus temperature).", "Measured on IrAsSb (phase not stated): band gap 0.4 eV (ceramic, thermal gap, approximate, from data up to 800 K, resistivity vs temperature)."], "ground_state": {"method": "r²SCAN", "program": "dft", "energy_above_hull_meV_per_atom": 0, "band_gap_eV": 0.96, "band_gap_with_spin_orbit_eV": 0.91, "magnetic_order": "none"}, "run_times": {"this_property": ["HSE06 single point with band energies, 2 runs (12 atoms): 22 s (20 k-points, bands at 2 k-points) and 66 s (72 k-points, bands at 8 k-points) on 16 vCPUs (AMD EPYC).", "HSE06+SOC single point with band energies (12 atoms, 20 k-points, bands at 2 k-points): 2.0 min on 32 vCPUs (AMD EPYC).", "Together these used 89 vCPU-minutes."]}}